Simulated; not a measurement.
{"formula": "HoSb", "space_group": "Fm-3m", "property": "Bader charges", "method": {"name": "r²SCAN+rVV10, with Bader's analysis of the density", "program": "our DFT code", "known_error": "In our tests on ten compounds of lanthanides with 4f in the core, our DFT code's charge on the lanthanide was 0.03 to 0.08 e higher than VASP's, and no other element's differed by more."}, "notes": ["A Bader charge is not an oxidation state: in a salt it's usually smaller, and in an alloy it also counts how the atoms share the space.", "Our own script averages the atoms' charges, and gives any maximum of the density on a bond between two like atoms of a non-metal or metalloid to those atoms.", "Electrons between the atoms, as in an electride, count as an atom's unless the density has a maximum there.", "The values leave out spin–orbit coupling.", "The remaining notes are on the crystal's structure and ground state.", "Ho is calculated as trivalent, with its 4f electrons held in the core, so their moment and levels are left out. Its PAW file is pslibrary's, regenerated with an added f projector that was set by agreement with VASP.", "The ground state's values with spin–orbit coupling are our DFT code's without it, plus the changes that VASP finds in r²SCAN, since our DFT code can't add it with our PAW files that hold 4f electrons in the core."], "structure": {"cell": {"a": 6.131}, "sites": [["Ho", "4a", 0, 0, 0], ["Sb", "4b", 0.5, 0.5, 0.5]], "relaxed_in": "r²SCAN+rVV10", "starting_structure": "a measured one from the Crystallography Open Database"}, "values": {"mean_charges_e": {"Ho": 1.65, "Sb": -1.65}, "mean_basin_volumes_Å3": {"Ho": 17.6, "Sb": 40.0}}, "ground_state": {"method": "r²SCAN+rVV10", "program": "our DFT code", "energy_above_hull_meV_per_atom": 0, "magnetic_order_without_4f_moments": "none"}, "run_times": {"this_property": ["Our DFT code, r²SCAN+rVV10 single point with Bader charges (2 atoms, 15×15×15 k-mesh): 5 s on 4 vCPUs (AMD EPYC)."]}}